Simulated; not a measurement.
{"formula": "TiNiGe", "space_group": "Pnma", "property": "surface energy and work function", "of": {"face": "(1 0 0)", "termination": "Ti, with Ni at 0.70 Å beneath it as cut"}, "method": {"name": "r²SCAN on a slab", "program": "dft", "known_error": "In our r²SCAN tests, work functions were 0.2 eV too low on average and up to 0.7 (37 faces of 16 crystals), and five elements' mean surface energies within 21% of measurement; compounds' are untested."}, "notes": ["The slab has no spin, so any moment that Ni would take up at the face is left out.", "The surface stress is rough: in our test on one face of a metal, it went from 0.8 to 1.9 N/m with the mesh and the thickness.", "The cut breaks 22.7 Ti–Ni (2.77 to 2.98 Å), 15.1 Ti–Ge (2.60 Å), 15.1 Ti–Ti (3.24 to 3.26 Å), 7.6 Ni–Ge (2.41 Å) and 7.6 Ni–Ni (2.67 Å) bonds per nm², for the two new faces together.", "The slab is bare and stoichiometric. A learned potential (PET-OMat) chose its cut and starting positions, from which r²SCAN relaxed it. A reconstruction may have been missed, and no other thickness was tried.", "The remaining notes are on the crystal's structure and ground state.", "A real form can lie above another if it is made at high pressure or temperature. DFT can also misrank two forms, as r²SCAN puts rutile above anatase, and hcp Co above bcc."], "values": {"surface_energy_J_per_m2": 2.4, "work_function_eV": 2.93, "tensile_surface_stress_averaged_over_directions_N_per_m": -3.2, "outer_atoms_move_out_from_slab_middle_A": {"Ti": -0.32}}, "structure": {"cell": {"a": 6.231, "b": 3.723, "c": 7.092}, "sites": [["Ti", "4c", 0.0246, 0.25, 0.1874], ["Ni", "4c", 0.1374, 0.25, 0.56], ["Ge", "4c", 0.2575, 0.25, 0.8796]], "relaxed_in": "r²SCAN", "starting_structure": "a calculated one from the Materials Project", "slab": {"atoms": 24, "thickness_A": 12.5, "surface_cell": {"a": 3.72, "b": 7.09, "gamma": 90.0}}}, "ground_state": {"method": "r²SCAN", "program": "dft", "energy_above_hull_meV_per_atom": 48, "magnetic_order": "none"}, "notes_on_the_results": {"notes": ["The remaining notes are on the crystal's structure and ground state.", "The crystal lies 48 meV per atom above another structure of this formula, one built by analogy with a form of TiPtGe, in space group F-43m."]}, "run_times": {"this_property": ["The learned potential PET-OMat, first guess at the structure, which DFT may not use (12 atoms): 9 s on 4 vCPUs (AMD EPYC).", "The learned potential PET-OMat, screening and relaxations of candidate slabs, 3 runs (at most 112 atoms): from 70 s (1 face) to 3.9 min (13 faces) on 16 vCPUs (AMD EPYC), summing to 6.4 min.", "r²SCAN relaxation in a fixed cell (60 atoms, 24 k-points, cell with vacuum, 5 steps): 6 s on one H100 GPU.", "r²SCAN single point (60 atoms, 48 k-points, cell with vacuum): 5 s on one H100 GPU.", "r²SCAN single point (12 atoms, 1,344 k-points): 84 s on 4 vCPUs (Intel Xeon 6975P-C).", "r²SCAN relaxation in a fixed cell, 2 runs (24 atoms, 60 k-points, cell with vacuum): 21 s (4 steps) and 27 s (6 steps) on 16 vCPUs (AMD EPYC).", "r²SCAN single point, 4 runs: from 19 s (12 atoms, 1,350 k-points) to 27 s (24 atoms, 120 k-points, cell with vacuum) on 16 vCPUs (AMD EPYC), summing to 86 s.", "Together these used 2.4 vCPU-hours and 11 s of an H100.", "These runs were for 3 cuts of its faces together."]}}